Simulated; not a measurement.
{"formula": "CdZnS2", "space_group": "Pmc2_1", "property": "point defect", "of": {"defect": "S on Zn's site"}, "method": {"name": "r²SCAN supercell at one k-point, searched from several starting structures in PBEsol, corrected for its size, and set against HSE06's band edges", "program": "VASP 6.6.1, with our DFT code for the band edges and the permittivity, and pydefect 0.10.1 for the correction", "known_error": "This sort of defect wasn't checked systematically, but donors' levels deeper than 0.1 eV were 0.4 eV from measured ones on average, and anion vacancies' 0.6 eV; formation energies were 0.5 eV off for Schottky and Frenkel pairs, nearly all in halides, and a like calculation of neutral oxygen vacancies was 0.8 eV off."}, "notes": ["Charges from +4 to −2 were calculated, in a supercell of 48 atoms whose images lie 9.5 Å apart. There, at one mean-value k-point, away from Γ, VASP relaxed 27 defect structures with PBEsol, and then, with r²SCAN, the best at each charge that the defect held. A relaxation stops, often at its first step in the second functional, once it is predicted to gain under 4 meV more in the first or 8 meV in the second, and that gain is counted. One that runs out of steps may have up to 50 meV left. The size correction (after Kumagai and Oba) uses a static permittivity of 8.6 to 9.1 by axis.", "The remaining notes are on the crystal's structure and ground state.", "The gap in r²SCAN is typically 20 to 30% too narrow, by our tests."], "caution": "Some of these results are doubtful; see the notes after them.", "values": {"host_band_gap_eV": 2.62, "stable_charges": [2, 1, 0, -2], "further_charges_may_be_stable": true, "transition_levels": [{"charges": "+2/+1", "above_valence_band_eV": 0.35, "below_conduction_band_eV": 2.26}, {"charges": "+1/0", "above_valence_band_eV": 0.6, "below_conduction_band_eV": 2.01}, {"charges": "0/-2", "above_valence_band_eV": 1.69, "below_conduction_band_eV": 0.92}], "formation_energy_with_fermi_level_at_valence_band_top_eV": {"+2": 1.12, "+1": 1.47, "0": 2.08, "-1": 3.82, "-2": 5.46}, "formation_energy_with_fermi_level_in_mid_gap_eV": 2.08, "growth_for_these_energies": {"favours_the_defect": "most", "chemical_potentials_from_elements_at_0_K_eV": {"S": 0.0, "Zn": -1.96}, "in_equilibrium_with": ["the phases into which the crystal would decompose, in its place", "elemental S", "solid ZnS from the Materials Project"]}, "opposite_growth": {"chemical_potentials_from_elements_at_0_K_eV": {"S": -1.62, "Zn": -0.34}, "in_equilibrium_with": ["the phases into which the crystal would decompose, in its place", "elemental Cd", "solid CdS from the Materials Project", "solid ZnS from the Materials Project"], "adds_to_formation_energy_eV": 3.24}, "unpaired_electrons": {"+2": 0, "+1": 1, "0": 0, "-2": 0}, "capture_of_a_carrier": {"charge_before": -2, "captures": "hole", "zero_phonon_line_eV": 1.64, "relaxation_energy_eV": 0.45, "mean_phonon_energy_meV": 22, "huang_rhys_factor": 20.7, "classical_barrier_to_nonradiative_capture_eV": 0.78, "emission_peak_if_radiative_eV": 1.19, "emission_width_at_300_K_eV": 0.37}}, "structure": {"cell": {"a": 3.951, "b": 6.937, "c": 6.516}, "sites": [["Cd", "2a", 0, 0.1718, 0], ["Zn", "2b", 0.5, 0.338, 0.4961], ["S", "2a", 0, 0.1803, 0.3903], ["S", "2b", 0.5, 0.3533, 0.8548]], "relaxed_in": "r²SCAN", "starting_structure": "a calculated one from the Alexandria database"}, "ground_state": {"method": "r²SCAN", "program": "our DFT code", "energy_above_hull_meV_per_atom": 13, "magnetic_order": "none"}, "notes_on_the_results": {"notes": ["Aligned by the mean electrostatic potential, HSE06's valence-band top lies 0.42 eV below r²SCAN's, and its conduction-band bottom 0.20 eV above r²SCAN's, whose gap is 2.00 eV with the supercell's settings. Unless it is said below, a deep level stays put while those edges move, so its depth changes by that edge's shift.", "The level (0/−2) takes more than one electron at once, but there the charge −1 lies 0.05 eV higher, so near that a negative U isn't shown.", "At a charge of +2, it has 2 S at 2.06 to 2.13 Å, where Zn had 4 S at 2.33 to 2.36 Å (of which 2 S are now 2.61 Å away). At a charge of +1, with one unpaired electron and 77% of the atoms' spin on two S, it has 3 S at 2.11 to 2.47 Å, where Zn had 4 S at 2.33 to 2.36 Å (of which 1 S is now 2.88 Å away), and lies 0.5 Å off the site. At a charge of 0, it has 3 S at 2.14 to 2.48 Å, where Zn had 4 S at 2.33 to 2.36 Å (of which 1 S is now 3.21 Å away), and lies 0.8 Å off the site. At a charge of −2, it has 1 S at 2.17 Å and 2 Cd at 2.59 Å, where Zn had 4 S at 2.33 to 2.36 Å (of which 3 S are now 2.99 to 3.56 Å away), and lies 1.9 Å off the site, and one S atom has moved 1.4 Å away from the defect's site.", "These energies put the crystal 13 meV per atom above its competing phases of other formulas, which is within the functional's error, so it is taken as level with them, which narrows the chemical potentials' range or fixes them.", "At a charge of −2 the defect can capture a hole from the valence-band top, which frees 1.64 eV. The atoms then move, by 7.3 amu^½ Å in mass-weighted distance, and give 0.45 eV to phonons, so the emission peaks at 1.19 eV. Of that relaxation, 0.11 eV is the correction for the cell's size, mostly for the ions' polarisation beyond it. The motion and its forces are only those within the cell. By the forces that set off that motion, the phonons' mean energy is 22 meV, and so the Huang–Rhys factor is 21. That makes the band 0.23 eV wide at half its height in the cold, and 0.37 eV at 300 K. The two states' parabolas cross 0.78 eV up, which is the classical barrier to capture without light. Any error in HSE06's gap passes into these energies. This capture is at the level (−1/−2), 1.64 eV above the valence-band top and 0.98 eV below the conduction-band bottom. That isn't among the levels above, since the state at a charge of −1 misses being stable by 0.05 eV where it comes nearest. In that state, with one unpaired electron and 55% of the atoms' spin on one S, it has 1 S at 2.12 Å, where Zn had 4 S at 2.33 to 2.36 Å (of which 3 S are now 2.79 to 3.38 Å away), and lies 1.4 Å off the site, and one S atom has moved 0.9 Å away from the defect's site. Stiff modes rule the phonons' mean energy, so the Huang–Rhys factor is a lower bound. In our tests in GaN, this method's emission peaks were 0.15 to 0.9 eV too low.", "The level (+2/+1) lies inside r²SCAN's own valence band, and would leave the gap if it moved with that edge to HSE06's. Only the nearest neighbours are listed, so longer bonds may be left out. HSE06 often makes so wide a gap too narrow, by a few tenths of an eV or, in the widest, by over 2 eV, so levels may lie further from one edge or both than is given, and one just inside the true gap may be missed. The edges' error also passes into the formation energies of charged states, and of those with a shallow or localised carrier.", "Another form of this crystal is 5 meV per atom lower, so this one may be unstable to a distortion that this supercell can't hold."]}, "run_times": {"this_property": ["Our DFT code, r²SCAN single point (8 atoms, 54 k-points): 10 s on 4 vCPUs (AMD EPYC).", "Our DFT code, HSE06 single point (8 atoms, 54 k-points): 39 s on 16 vCPUs (AMD EPYC).", "Our DFT code, r²SCAN single point with band energies (8 atoms, 108 k-points, bands at 4 k-points): 12 s on 4 vCPUs (AMD EPYC).", "Our DFT code, r²SCAN DFPT Γ-point phonons, permittivity and Born charges with their ground state (8 atoms, 90 k-points, further k-points of its own for the field's response): 36 s on 16 vCPUs (AMD EPYC).", "pydefect, finite-size charge corrections, 27 runs: 2 to 3 s each on 4 vCPUs (Intel Xeon), summing to 55 s.", "Its runs, timed or not, include those on the perfect crystal, and any on an element, but not those behind its hull of competing phases."]}}